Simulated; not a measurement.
{"formula": "PtSi2", "space_group": "Cmce", "property": "relaxed structure and formation energy", "method": {"name": "r²SCAN", "program": "dft", "known_error": "On alloys and other crystals with few anions or none in our tests, it missed measured formation enthalpies by 0.05 eV per atom and volumes by 1.5% on average. Its competing phases and elements may have used any of our builds. Put on one zero, their energies agreed within 0.13 meV per atom in nine of ten, but about one magnetic run in fifty ended in another state."}, "notes": ["A learned potential took the relaxation's first steps, and DFT finished it. No distortion of lower symmetry was looked for, except any that an order of spins or orbitals brings, so the crystal may be unstable against one.", "The values with spin–orbit coupling rest on a further run, with no atom moved. All the others leave it out.", "The hull is built from a list of measured and predicted phases of these elements, in the same method. Most of those were relaxed by a learned potential and then loosely by DFT, which in a few left the potential's cell as it was.", "In our tests the cohesive energies of 22 transition metals missed by 0.4 eV per atom on average, and a compound carries its elements' errors in proportion.", "The states at the Fermi level are averaged over about 0.1 eV.", "A label such as Si1 counts that element's sites, in the structure's order.", "The formation energy is relative to fcc Pt and diamond Si."], "values": {"formation_energy_eV_per_atom": -0.33, "energy_above_hull_meV_per_atom": 130, "cohesive_energy_eV_per_atom": 5.33, "band_gap_eV": 0.0, "states_at_fermi_level_per_eV_per_atom": 0.23, "unenhanced_sommerfeld_coefficient_mJ_per_K2_per_mol_of_atoms": 0.54, "density_g_per_cm3": 8.99, "volume_Å3_per_atom": 15.46, "magnetic_order": "none", "formation_energy_with_spin_orbit_eV_per_atom": -0.324, "band_gap_with_spin_orbit_eV": 0.0, "states_at_fermi_level_with_spin_orbit_per_eV_per_atom": 0.23, "dimensions_of_bonding": 3, "is_polar": false, "nearest_neighbours_Å": {"Si–Si": 2.4, "Pt–Si": 2.46}, "neighbours": {"Pt": "8 Si (2 at 2.46, 2 at 2.49 and 4 at 2.61 Å) and 1 Pt at 2.78 Å", "Si1": "4 Pt (2 at 2.46 and 2 at 2.49 Å) and 6 Si (4 at 2.89 and 2 at 2.90 Å)", "Si2": "3 Si (1 at 2.40 and 2 at 2.90 Å) and 4 Pt at 2.61 Å"}, "lowest_mixture_of_other_formulas": [{"formula": "PtSi", "space_group": "Pnma", "share_of_atoms": 0.667, "formation_energy_eV_per_atom": -0.69, "structure_is_from": "the Materials Project"}, {"formula": "Si", "share_of_atoms": 0.333}], "energy_above_that_mixture_meV_per_atom": 130}, "structure": {"cell": {"a": 11.13, "b": 5.775, "c": 5.773}, "sites": [["Pt", "8d", 0.1248, 0, 0], ["Si", "8e", 0.25, 0.2456, 0.25], ["Si", "8f", 0, 0.1464, 0.3531]], "relaxed_in": "r²SCAN", "before_relaxation": {"source": "a guess, made by putting other elements into a known structure and scaling its cell", "space_group": "Cmce", "cell": {"a": 10.978, "b": 5.8, "c": 5.816}, "sites": [["Pt", "8d", 0.1153, 0, 0], ["Si", "8e", 0.25, 0.2449, 0.25], ["Si", "8f", 0, 0.1549, 0.3427]]}}, "notes_on_the_results": {"notes": ["Another structure of this formula, one built by analogy with a form of NiSi₂, in space group Fm-3m, lies 99 meV per atom below the crystal. That structure has a formation energy of −0.429 eV per atom and 16.0 Å³ per atom, and is listed with 3 atoms in its primitive cell. On its own mesh of k-points, that structure's gap is zero in r²SCAN.", "No lower state came from starting with parallel spins.", "Its electrons could fill whole bands, but these overlap the next by at least 1.43 eV."]}, "run_times": {"relaxation_and_ground_state": ["The learned potential PET-MAD, first guess at the structure, which DFT may not use (12 atoms): 17 s on 4 vCPUs (AMD EPYC).", "r²SCAN single point, 5 runs (12 atoms): from 11 s (48 k-points, spin-polarised) to 17 s (432 k-points) on 4 vCPUs (AMD EPYC), summing to 70 s.", "r²SCAN relaxation, 2 runs (12 atoms): 9 s (200 k-points, 5 steps) and 10 s (432 k-points, 4 steps) on 16 vCPUs (AMD EPYC).", "r²SCAN single point with band energies (12 atoms, 256 k-points, bands at 179 k-points): 13 s on 16 vCPUs (AMD EPYC).", "r²SCAN single point with density of states (12 atoms, 90 k-points, 720-point k-mesh for the density of states): 9 s on 16 vCPUs (AMD EPYC).", "r²SCAN+SOC single point with density of states (12 atoms, 90 k-points, 720-point k-mesh for the density of states): 23 s on 16 vCPUs (AMD EPYC).", "Together these used 23 vCPU-minutes."]}}